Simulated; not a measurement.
{"formula": "ZrO2", "space_group": "Fm-3m", "property": "a first look at the phonon spectrum and its stability", "method": {"name": "harmonic phonons in a learned potential, starting from the crystal as relaxed in r²SCAN", "program": "the learned potential PET-OMAD", "settings": {"potential": "PET-OMAD"}, "run_in": "PET-OMAD", "by_quantity": ["highest phonon at Γ without LO–TO splitting: PET-OMAD, harmonic, on a structure that the potential relaxed and DFT didn't"], "in_general": "The potential, and not DFT, relaxes the crystal. Force constants come from moving each atom in a supercell. A potential has no electric fields or spins, so the LO–TO splitting is missing. In PET-MAD, 14 of 217 non-magnetic crystals known at room temperature have imaginary modes, and nine in ten of the stable ones' entropies lie within 8% of measured ones (CRC Handbook; Robie and Hemingway, 1995). The potential gives the forces, and no DFT is run. Our own scripts relax the crystal, and find the force constants and frequencies at the calculated wavevectors. phonopy interpolates, and the scripts sum over its modes.", "caveats": ["Pure ZrO₂ is cubic only when very hot. Cubic crystals measured at room temperature usually hold Y or Ca, with O vacancies. This is the pure oxide."]}, "notes": ["Dispersion: every mode's frequency in cm⁻¹ along three lines from Γ, in the reciprocal axes of the conventional cell, up to the wave that doubles the primitive cell. A point with * is interpolated."], "caution": "Some of these results are doubtful; see the notes after them.", "structure": {"cell": {"a": 5.089}, "sites": [["Zr", "4a", 0, 0, 0], ["O", "8c", 0.25, 0.25, 0.25]], "relaxed_in": "r²SCAN", "starting_structure": "a measured one from the Crystallography Open Database"}, "values": {"has_no_imaginary_phonon_by_a_learned_potential": false, "lowest_optical_phonon_at_Γ_(negative_if_imaginary)_by_a_learned_potential_in_cm⁻¹": 241, "highest_phonon_at_Γ_without_the_LO_shift_by_a_learned_potential_in_cm⁻¹": 562, "lowest_phonon_among_the_waves_that_double_the_cell_(negative_if_imaginary)_by_a_learned_potential_in_cm⁻¹": -194, "most_imaginary_phonon_(negative_or_0_if_there_is_none)_by_a_learned_potential_in_cm⁻¹": -194, "top_of_the_phonon_spectrum_by_a_learned_potential_in_cm⁻¹": 686, "mean_phonon_frequency_by_a_learned_potential_in_cm⁻¹": null, "ratio_of_the_lowest_phonon_gap's_upper_edge_to_its_lower_(1_if_there_is_no_gap)_by_a_learned_potential": null, "zero-point_energy_by_a_learned_potential_in_meV_per_atom": null, "vibrational_entropy_at_298_K_by_a_learned_potential_in_J/(K·mol_of_atoms)": null, "harmonic_heat_capacity_at_298_K_by_a_learned_potential_in_J/(K·mol_of_atoms)": null}, "notes_on_the_results": {"notes": ["Harmonic phonons in the learned potential PET-OMAD, which learned PBEsol, from moving each atom in a supercell at least 14 Å across. The potential itself relaxed the crystal, to 10.81 Å³ per atom, and every value here is for that structure, which DFT didn't relax. The potential has no electric fields, so a polar insulator's LO–TO splitting is missing, and the top of its spectrum may be too low.", "Stability: there are imaginary modes at 2 of the 8 wavevectors that were calculated. The lowest mode is 194i cm⁻¹ at X. It has 100% of its kinetic energy on O, and moves the atoms mostly along the wavevector. O moves furthest. So in this potential the crystal would distort at 0 K. A potential can invent such a mode, and only DFT can settle it.", "At Γ the optical modes are at 241 (×3) and 562 (×3) cm⁻¹. The whole spectrum's top is 686 cm⁻¹.", "On the zone's boundary, where a wave doubles the cell, the lowest mode at each point is 194i cm⁻¹ at X and 119 cm⁻¹ at L.", "The following don't count as values, since they need every mode to be real. With every imaginary mode, which is 1.1% of all, taken as a real one of the same size, the sums over the zone give a mean frequency of 355 cm⁻¹, a zero-point energy of 65.9 meV per atom, and at 298 K an entropy of 18.8 and a heat capacity of 19.2 J/(K·mol of atoms).", "Along (ζ, 0, 0), ζ = 0: 0 (×3), 241 (×3), 562 (×3); ζ = 1/4*: 52 (×2), 143, 264 (×2), 481, 531, 559 (×2); ζ = 1/2: 103 (×2), 247 (×2), 260, 424, 553 (×2), 666; ζ = 3/4*: 127 (×2), 194, 257 (×2), 334, 544 (×2), 682; ζ = 1: 194i, 134 (×2), 292 (×2), 355, 536 (×2), 669.", "Along (ζ, ζ, 0), ζ = 0: as above; ζ = 1/4*: 80, 94, 173, 280, 309, 526, 531, 560, 572; ζ = 1/2: 119, 154, 230, 257, 416, 434, 461, 562, 621; ζ = 3/4*: 82i, 137, 204, 269, 338, 368, 511, 547, 645; ζ = 1: 194i, 134 (×2), 292 (×2), 355, 536 (×2), 669.", "Along (ζ, ζ, ζ), ζ = 0: as above; ζ = 1/8*: 64 (×2), 106, 265 (×2), 442, 553, 554 (×2); ζ = 1/4: 104 (×2), 191, 307 (×2), 522, 536 (×2), 631; ζ = 3/8*: 117 (×2), 239, 355 (×2), 494, 514 (×2), 636; ζ = 1/2: 119 (×2), 254, 390 (×2), 494 (×2), 498, 580."], "on_the_method": {"caveats": ["Stability: there are imaginary modes at 2 of the 8 wavevectors that were calculated.", "The following don't count as values, since they need every mode to be real. With every imaginary mode, which is 1.1% of all, taken as a real one of the same size, the sums over the zone give a mean frequency of 355 cm⁻¹, a zero-point energy of 65.9 meV per atom, and at 298 K an entropy of 18.8 and a heat capacity of 19.2 J/(K·mol of atoms)."]}}, "run_times": {"this_calculation": ["The learned potential PET-OMAD, relaxation, and finite-displacement phonons in a supercell (192 atoms, 18 displacements): 17 s on 4 vCPUs (AMD EPYC).", "phonopy, phonon spectrum and thermal properties from given force constants (3 atoms): 2 s on 4 vCPUs (Intel Xeon).", "phonopy, phonon dispersion from given force constants (3 atoms): 1 s on 4 vCPUs (Intel Xeon).", "Together these used 80 vCPU-seconds."]}}